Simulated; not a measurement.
{"formula": "CaH2P4O12", "space_group": "P2_1/c", "property": "electronic permittivity and Born charges", "method": {"name": "HSE06 perturbation theory, with the ions held, on the structure from r²SCAN", "program": "dft", "known_error": "In our tests of HSE06 on 19 crystals without moments, the electronic permittivity was typically 2% from the measured one, and at worst 35% too low, but no tested crystal was molecular or hydrogen-bonded."}, "notes": ["The indices and the reflectance, at normal incidence, hold well below the gap and above the vibrations, and the polarisability is by Clausius and Mossotti's relation. A single permittivity is a mean over directions, and the single index and the reflectance follow from the mean electronic permittivity. The principal indices are listed lowest first, and the birefringence is their spread.", "Tensors have x along a and y in the plane of a and b, and a Born tensor is that of the atom at its site's listed position, with a row for each direction of the field. An element's sites are numbered in the structure's order.", "The structure's stability wasn't tested in HSE06.", "The remaining notes are on the crystal's structure and ground state.", "The gap in r²SCAN is typically 20 to 30% too narrow, by our tests."], "values": {"electronic_permittivity": 2.28, "refractive_index": 1.51, "principal_refractive_indices": [1.491, 1.519, 1.52], "birefringence": 0.029, "reflectance_below_the_gap": 0.041, "electronic_polarisability_Å3_per_formula_unit": 17.5, "electronic_permittivity_tensor": [[2.22, 0, 0], [0, 2.31, 0], [0, 0, 2.31]], "born_charges_e": [{"site": "Ca", "mean": 2.6, "tensor": [[2.57, -0.22, 0.04], [0.08, 2.85, -0.1], [0, 0.04, 2.37]]}, {"site": "H", "mean": 0.89, "tensor": [[0.33, 0.08, 0.08], [-0.03, 1.61, 0.81], [0.01, 0.55, 0.71]]}, {"site": "P1", "mean": 3.51, "tensor": [[3.41, 0.09, -0.27], [0.17, 3.23, 0.47], [0.04, -0.39, 3.9]]}, {"site": "P2", "mean": 3.47, "tensor": [[3.41, -0.37, 0.12], [0.54, 3.1, -0.03], [-0.08, 0.03, 3.91]]}, {"site": "O1", "mean": -1.47, "tensor": [[-1.48, -0.57, 0.35], [-0.43, -1.56, 0.49], [0.24, 0.39, -1.36]]}, {"site": "O2", "mean": -1.39, "tensor": [[-1.22, -0.41, -0.24], [-0.5, -1.85, -0.6], [-0.21, -0.5, -1.09]]}, {"site": "O3", "mean": -1.61, "tensor": [[-1.12, -0.36, -0.29], [-0.35, -2.16, -0.2], [-0.25, -0.14, -1.54]]}, {"site": "O4", "mean": -1.38, "tensor": [[-1.35, -0.58, 0.08], [-0.37, -1.68, 0.13], [0.11, 0.14, -1.09]]}, {"site": "O5", "mean": -1.68, "tensor": [[-1.73, 0.21, 0.98], [0.41, -1.08, -0.31], [1.23, -0.4, -2.24]]}, {"site": "O6", "mean": -1.64, "tensor": [[-1.54, -0.01, -0.84], [0.03, -1.02, -0.16], [-1.09, -0.11, -2.36]]}]}, "structure": {"cell": {"a": 5.71, "b": 9.687, "c": 8.859, "beta": 92.49}, "sites": [["Ca", "2a", 0, 0, 0], ["H", "4e", 0.1937, 0.0434, 0.331], ["P", "4e", 0.288, 0.7126, 0.8022], ["P", "4e", 0.3862, 0.2222, 0.4382], ["O", "4e", 0.1385, 0.6931, 0.3858], ["O", "4e", 0.1776, 0.1286, 0.396], ["O", "4e", 0.1883, 0.5859, 0.7274], ["O", "4e", 0.3276, 0.1314, 0.9565], ["O", "4e", 0.4217, 0.6949, 0.1824], ["O", "4e", 0.4998, 0.6549, 0.9121]], "relaxed_in": "r²SCAN", "starting_structure": "a measured one from the Crystallography Open Database"}, "ground_state": {"method": "r²SCAN", "program": "dft", "energy_above_hull_meV_per_atom": 0, "magnetic_order": "none"}, "run_times": {"this_property": ["HSE06 single point (38 atoms, 6 k-points): 26 s on 16 vCPUs (Intel Xeon).", "HSE06 DFPT permittivity and Born charges with their ground state (38 atoms, 6 k-points, further k-points of its own for the field's response): 72 s on 16 vCPUs (AMD EPYC).", "Together these used 26 vCPU-minutes."]}}